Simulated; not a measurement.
{"material": "Pt₃In on ZnS(110)", "family": "metallic compounds on III–V and II–VI semiconductors", "design": {"semiconductor": "ZnS", "face": "(110)", "contact": "Pt3In"}, "name": "Pt₃In on ZnS(110)", "semiconductor": "ZnS", "semiconductor_face": "(110)", "contact": "Pt3In", "contact_structure": "relaxed from COD 9009698", "contact_space_group": "Pm-3m", "spin": "none, so any magnetic order is left out", "terminating_element": null, "segregated_element": null, "method": "Periodic cells of alternating semiconductor and contact, each with two interfaces and its own orientation of the contact, which takes the strain. The learned potential PET-MAD chose each cell's endings and arrangement. Our DFT code then relaxed all but the semiconductor's middle in r²SCAN (PAW, 480 eV). A barrier joins r²SCAN's Fermi level to the bulk's HSE06 band edges through the electrostatic potential in that middle, with spin–orbit coupling in the valence edge. It and the interface energy are means of the cell's two interfaces. The interface energy is against the bulk semiconductor and the strained contact, whose strain energy is the learned potential's, at the chemical potentials given, which are in the middle of any range that is left free, and against the pure element for any added atoms. That with no reservoir has each cell at the potentials that favour it least, of those that the two crystals allow. A relaxation has settled once its forces are under 0.12 eV/Å and the next step promises under 0.03 eV, or once they are under 0.35 eV/Å and two steps have gained under 0.03 eV.", "check_against_measurements": {"summary": "This method failed its comparison with measurements on such contacts. Against 47 published barriers of cleanly laid contacts on III–V crystals, nearly all pure metals and two on an antimony-covered face, it was 0.30 eV off (root mean square), and 0.19 eV too low on average. The difference between two contacts on one crystal was 0.22 eV off, which is worse than the 0.17 eV of predicting none, though the difference between two semiconductors under one metal did beat that. These compounds, the ordered alloys and interface energies are unchecked. So these values are this method's, and aren't known to be a real contact's.", "properties": {}}, "notes": ["every interface is clean and at 0 K; the search lets the outer 3 to 4 Å of each crystal mix, which for a reactive metal can take up most or all of the contact, as that may be only 11 Å thick", "the search is short and can miss the lowest arrangement, and the barriers have no image lowering or band bending", "the k-mesh is shifted to leave out the zone's centre, so states at a band's very edge aren't sampled; a negative barrier means that the Fermi level lies in the band, and its size is rough", "VASP supplied the band edges' small steps from the k-mesh to the true extrema, and the spin–orbit shift", "the comparison with measurements above has no II–VI crystal; in a separate one, electron barriers on ZnS, ZnTe and CdTe were nearly 0.4 eV too low"], "caution": "Some of these results are doubtful; see the notes after them.", "electron_barrier_eV": 1.78, "hole_barrier_eV": 1.58, "hse06_band_gap_eV": 3.36, "interface_energy_J_per_m2": 1.02, "interface_energy_with_no_reservoir_J_per_m2": 1.52, "values_are": "means over the cells", "cells_without_a_result": 0, "barrier_standard_error_eV": 0.13, "barrier_standard_error_is": "from these cells' scatter", "chemical_potentials_against_the_elements_eV": {"Zn": -0.98, "S": -0.98, "Pt": -0.29, "In": -0.87}, "cells": [{"contact_face": "(100)", "contact_strains_percent": [6.1, 0.0], "area_angstrom2": 102.6, "formula": "In24Pt58S65Zn65", "electron_barrier_eV": 1.48, "hole_barrier_eV": 1.88, "interface_energy_J_per_m2": 1.21, "k_mesh": [4, 2, 1], "largest_force_eV_per_angstrom": 0.089, "relaxation_settled": true, "thickest_mixed_layer_angstrom": 0.0, "contact_atoms": 82, "contact_atoms_over_3.6_angstrom_from_the_semiconductors": 60, "structure_from_the_learned_potential": {"lattice_angstrom": [[-7.62, 5.388, 0.0], [-3.81, -10.776, 0.0], [0.053, 5.527, 38.985]], "species": ["Pt", "Pt", "Pt", "Pt", "Pt", "Pt", "Pt", "Pt", "Pt", "Pt", "Pt", "Pt", "Pt", "Pt", "In", "In", "In", "In", "In", "Pt", "In", "Pt", "Pt", "Zn", "S", "Zn", "S", "Zn", "S", "S", "Zn", "S", "Zn", "Zn", "S", "S", "S", "S", "S", "Zn", "Zn", "Zn", "Zn", "Zn", "Zn", "Zn", "Zn", "Zn", "S", "S", "S", "S", "S", "S", "S", "S", "S", "S", "Zn", "Zn", "Zn", "Zn", "Zn", "S", "S", "S", "S", "S", "Zn", "Zn", "Zn", "Zn", "Zn", "S", "S", "S", "S", "S", "Zn", "Zn", "Zn", "Zn", "Zn", "S", "S", "S", "S", "S", "Zn", "Zn", "Zn", "Zn", "Zn", "S", "S", "S", "S", "S", "Zn", "Zn", "Zn", "Zn", "Zn", "S", "S", "S", "S", "S", "Zn", "Zn", "Zn", "Zn", "Zn", "S", "S", "S", "S", "S", "Zn", "Zn", "Zn", "Zn", "Zn", "S", "S", "S", "S", "S", "Zn", "Zn", "Zn", "Zn", "Zn", "Zn", "Zn", "Zn", "S", "Zn", "S", "S", "S", "S", "Zn", "Zn", "S", "S", "S", "Zn", "Zn", "S", "Zn", "S", "Zn", "Pt", "Pt", "Pt", "In", "In", "In", "In", "In", "In", "Pt", "Pt", "Pt", "Pt", "Pt", "Pt", "Pt", "Pt", "Pt", "Pt", "Pt", "Pt", "Pt", "Pt", "In", "In", "In", "In", "In", "In", "Pt", "Pt", "Pt", "Pt", "Pt", "Pt", "Pt", "Pt", "Pt", "Pt", "Pt", "Pt", "Pt", "Pt", "Pt", "Pt", "Pt", "Pt", "In", "In", "In", "In", "In", "In", "Pt", "Pt", "Pt", "Pt", "Pt", "Pt"], "cartesian_positions_angstrom": [[-2.602, 0.703, -15.775], [-4.436, -4.736, -15.781], [-8.206, 2.492, -15.671], [-3.542, -1.968, -15.72], [-7.232, -3.928, -15.633], [-5.458, -7.312, -15.646], [-5.402, 1.558, -15.601], [-8.243, -6.52, -15.603], [-7.253, 5.17, -15.545], [-9.079, -0.29, -15.553], [-10.066, -2.916, -15.445], [-6.344, -1.144, -15.494], [-2.489, -3.747, -13.873], [-4.639, -9.148, -13.802], [-3.506, -6.375, -13.819], [-1.663, -1.026, -13.812], [-5.198, -3.099, -13.807], [-3.472, 2.501, -13.751], [-9.202, -4.842, -13.627], [-6.264, 3.269, -13.63], [-7.342, 0.703, -13.629], [-4.432, -0.066, -13.628], [-7.861, -2.523, -13.472], [-2.134, -2.868, -11.567], [-7.641, 3.895, -11.564], [-5.497, -8.288, -11.507], [-3.97, -1.158, -11.507], [-9.437, -2.746, -11.445], [-7.743, -1.014, -11.452], [-7.406, -6.806, -11.351], [-5.527, 2.734, -11.266], [-3.723, -6.788, -11.313], [-5.934, -2.402, -11.256], [-7.555, 5.297, -9.644], [-9.471, -4.106, -9.574], [-5.736, -3.972, -9.57], [-1.84, 1.245, -9.549], [-1.981, -3.95, -9.512], [-5.73, 1.353, -9.468], [-3.812, 0.026, -9.532], [-7.549, -5.435, -9.51], [-3.83, -5.335, -9.498], [-7.702, 0.138, -9.393], [-5.692, -8.136, -7.658], [-9.544, -2.728, -7.663], [-5.722, -2.678, -7.615], [-5.699, 2.714, -7.572], [-1.915, -2.632, -7.588], [-7.599, 4.049, -7.651], [-3.818, -6.74, -7.638], [-3.83, -1.318, -7.626], [-7.65, -1.347, -7.624], [-7.581, -6.76, -7.599], [-5.714, -4.035, -5.725], [-5.721, 1.341, -5.701], [-1.913, -4.033, -5.723], [-5.707, -9.434, -5.72], [-9.52, -4.038, -5.732], [-3.809, 0.009, -5.703], [-7.613, -5.389, -5.71], [0.008, -0.003, -5.722], [-3.813, -5.397, -5.718], [-7.633, 0.004, -5.702], [-3.81, -1.347, -3.81], [-7.62, -6.735, -3.81], [-7.62, 4.041, -3.81], [-3.81, -6.735, -3.81], [-7.62, -1.347, -3.81], [-5.715, -8.082, -3.81], [-5.715, -2.694, -3.81], [-9.525, -2.694, -3.81], [-1.905, -2.694, -3.81], [-5.715, 2.694, -3.81], [-5.715, -9.429, -1.905], [-5.715, -4.041, -1.905], [-9.525, -4.041, -1.905], [-1.905, -4.041, -1.905], [-5.715, 1.347, -1.905], [-3.81, -5.388, -1.905], [-3.81, 0.0, -1.905], [-7.62, 0.0, -1.905], [-3.81, -10.776, -1.905], [-7.62, -5.388, -1.905], [-3.81, -6.735, 0.0], [-3.81, -1.347, 0.0], [-7.62, -1.347, 0.0], [-7.62, 4.041, 0.0], [-7.62, -6.735, 0.0], [-1.905, -2.694, 0.0], [-5.715, -8.082, 0.0], [-5.715, 2.694, 0.0], [-9.525, -2.694, 0.0], [-5.715, -2.694, 0.0], [-1.905, -4.041, 1.905], [-5.715, -9.429, 1.905], [-5.715, 1.347, 1.905], [-9.525, -4.041, 1.905], [-5.715, -4.041, 1.905], [-3.81, -10.776, 1.905], [-3.81, -5.388, 1.905], [-7.62, -5.388, 1.905], [-7.62, 0.0, 1.905], [-3.81, 0.0, 1.905], [-7.62, 4.041, 3.81], [-3.81, -6.735, 3.81], [-7.62, -6.735, 3.81], [-7.62, -1.347, 3.81], [-3.81, -1.347, 3.81], [-9.525, -2.694, 3.81], [-1.905, -2.694, 3.81], [-5.715, -2.694, 3.81], [-5.715, 2.694, 3.81], [-5.715, -8.082, 3.81], [-9.531, -4.038, 5.708], [-1.902, -4.042, 5.732], [-5.709, -4.044, 5.716], [-5.715, 1.346, 5.722], [-5.722, -9.426, 5.718], [-7.614, -0.007, 5.72], [-0.009, 0.004, 5.703], [-3.812, -0.012, 5.723], [-7.624, -5.372, 5.697], [-3.805, -5.391, 5.726], [-7.648, -6.726, 7.595], [-7.662, 4.033, 7.615], [-7.572, -1.366, 7.618], [-3.816, -1.354, 7.644], [-3.789, -6.728, 7.649], [-5.723, -8.017, 7.575], [-9.502, -2.659, 7.588], [-5.738, 2.695, 7.62], [-5.688, -2.752, 7.66], [-1.929, -2.744, 7.673], [-0.088, 0.164, 9.354], [-7.637, -5.367, 9.472], [-3.835, 0.06, 9.502], [-9.55, -4.035, 9.46], [-7.563, -0.075, 9.566], [-1.997, 1.46, 9.509], [-5.634, -4.181, 9.52], [-1.857, -4.124, 9.589], [-5.752, 1.411, 9.586], [-3.73, -5.53, 9.676], [-5.948, 3.045, 11.209], [-3.723, -1.385, 11.322], [-7.418, -1.548, 11.341], [-7.782, 4.389, 11.404], [-1.815, -2.72, 11.428], [-5.46, -2.922, 11.455], [-7.81, -6.468, 11.496], [-5.913, -8.215, 11.563], [-3.84, -6.902, 11.591], [-9.13, -3.169, 11.554], [-8.442, -5.055, 13.374], [-7.784, 2.945, 13.436], [-10.079, -1.969, 13.589], [-11.209, -4.579, 13.599], [-9.231, 0.685, 13.606], [-5.392, -6.286, 13.749], [-7.14, -2.664, 13.77], [-5.13, 2.443, 13.784], [-3.45, -0.834, 13.802], [-4.522, -3.654, 13.781], [-2.455, 1.751, 13.878], [-6.278, 4.392, 15.439], [-2.391, -2.768, 15.441], [-8.222, -0.983, 15.577], [-9.172, -3.658, 15.558], [-1.413, -0.154, 15.578], [-3.395, -5.483, 15.569], [-7.297, -7.183, 15.651], [-5.361, -1.788, 15.644], [-7.186, 1.59, 15.612], [-6.363, -4.557, 15.675], [-4.351, -8.143, 15.663], [-4.402, 0.803, 15.784], [-7.256, -2.763, 17.574], [-5.325, -6.356, 17.559], [-11.023, -4.602, 17.509], [-5.367, 2.655, 17.567], [-3.343, -1.037, 17.549], [-9.174, 0.834, 17.516], [-6.339, -0.106, 17.587], [-4.331, -3.678, 17.52], [-10.098, -1.886, 17.553], [-8.249, -5.439, 17.55], [-2.433, 1.701, 17.58], [-8.162, 3.472, 17.513], [-8.241, -0.955, 19.48], [-6.273, -4.57, 19.486], [-4.357, -8.183, 19.476], [-6.319, 4.416, 19.479], [-4.383, 0.787, 19.475], [-2.437, -2.804, 19.489], [-5.287, -1.9, 19.484], [-3.432, -5.474, 19.486], [-9.167, -3.658, 19.48], [-7.242, -7.269, 19.475], [-1.488, -0.108, 19.48], [-7.248, 1.699, 19.485], [-7.267, -2.75, 21.366], [-5.303, -6.37, 21.399], [-11.041, -4.596, 21.446], [-5.365, 2.635, 21.383], [-3.345, -1.035, 21.429], [-9.171, 0.827, 21.46], [-6.324, -0.101, 21.382], [-4.321, -3.669, 21.456], [-10.1, -1.879, 21.422], [-8.26, -5.452, 21.381], [-2.434, 1.698, 21.38], [-8.17, 3.482, 21.455]]}, "structure_relaxed_in_r2scan": {"lattice_angstrom": [[-7.62, 5.388, 0.0], [-3.81, -10.776, 0.0], [0.056, 5.54, 38.932]], "species": ["Pt", "Pt", "Pt", "Pt", "Pt", "Pt", "Pt", "Pt", "Pt", "Pt", "Pt", "Pt", "Pt", "Pt", "In", "In", "In", "In", "In", "Pt", "In", "Pt", "Pt", "Zn", "S", "Zn", "S", "Zn", "S", "S", "Zn", "S", "Zn", "Zn", "S", "S", "S", "S", "S", "Zn", "Zn", "Zn", "Zn", "Zn", "Zn", "Zn", "Zn", "Zn", "S", "S", "S", "S", "S", "S", "S", "S", "S", "S", "Zn", "Zn", "Zn", "Zn", "Zn", "S", "S", "S", "S", "S", "Zn", "Zn", "Zn", "Zn", "Zn", "S", "S", "S", "S", "S", "Zn", "Zn", "Zn", "Zn", "Zn", "S", "S", "S", "S", "S", "Zn", "Zn", "Zn", "Zn", "Zn", "S", "S", "S", "S", "S", "Zn", "Zn", "Zn", "Zn", "Zn", "S", "S", "S", "S", "S", "Zn", "Zn", "Zn", "Zn", "Zn", "S", "S", "S", "S", "S", "Zn", "Zn", "Zn", "Zn", "Zn", "S", "S", "S", "S", "S", "Zn", "Zn", "Zn", "Zn", "Zn", "Zn", "Zn", "Zn", "S", "Zn", "S", "S", "S", "S", "Zn", "Zn", "S", "S", "S", "Zn", "Zn", "S", "Zn", "S", "Zn", "Pt", "Pt", "Pt", "In", "In", "In", "In", "In", "In", "Pt", "Pt", "Pt", "Pt", "Pt", "Pt", "Pt", "Pt", "Pt", "Pt", "Pt", "Pt", "Pt", "Pt", "In", "In", "In", "In", "In", "In", "Pt", "Pt", "Pt", "Pt", "Pt", "Pt", "Pt", "Pt", "Pt", "Pt", "Pt", "Pt", "Pt", "Pt", "Pt", "Pt", "Pt", "Pt", "In", "In", "In", "In", "In", "In", "Pt", "Pt", "Pt", "Pt", "Pt", "Pt"], "cartesian_positions_angstrom": [[-2.625, 0.688, -15.795], [-4.496, -4.752, -15.754], [-8.168, 2.464, -15.643], [-3.576, -1.98, -15.712], [-7.255, -3.917, -15.641], [-5.524, -7.307, -15.667], [-5.385, 1.524, -15.656], [-8.232, -6.515, -15.62], [-7.24, 5.144, -15.541], [-9.04, -0.352, -15.479], [-10.055, -2.957, -15.466], [-6.337, -1.17, -15.54], [-2.487, -3.755, -13.93], [-4.653, -9.123, -13.873], [-3.544, -6.421, -13.837], [-1.662, -1.02, -13.838], [-5.268, -3.122, -13.791], [-3.519, 2.443, -13.754], [-9.156, -4.881, -13.609], [-6.252, 3.242, -13.665], [-7.256, 0.666, -13.6], [-4.411, -0.171, -13.642], [-7.987, -2.431, -13.524], [-2.095, -2.836, -11.593], [-7.646, 3.905, -11.533], [-5.534, -8.217, -11.549], [-3.936, -1.2, -11.481], [-9.42, -2.75, -11.419], [-7.693, -1.088, -11.417], [-7.41, -6.708, -11.343], [-5.52, 2.778, -11.292], [-3.709, -6.792, -11.306], [-5.878, -2.437, -11.214], [-7.57, 5.306, -9.644], [-9.474, -4.103, -9.549], [-5.716, -3.983, -9.516], [-1.842, 1.284, -9.581], [-1.971, -3.956, -9.538], [-5.712, 1.368, -9.493], [-3.797, 0.034, -9.536], [-7.545, -5.42, -9.47], [-3.815, -5.345, -9.498], [-7.687, 0.14, -9.414], [-5.689, -8.127, -7.672], [-9.537, -2.712, -7.657], [-5.714, -2.656, -7.6], [-5.701, 2.716, -7.589], [-1.915, -2.635, -7.614], [-7.602, 4.053, -7.644], [-3.813, -6.737, -7.626], [-3.82, -1.305, -7.617], [-7.643, -1.331, -7.62], [-7.584, -6.76, -7.578], [-5.71, -4.031, -5.718], [-5.722, 1.346, -5.705], [-1.913, -4.026, -5.729], [-5.702, -9.429, -5.723], [-9.517, -4.037, -5.728], [-3.805, 0.017, -5.703], [-7.61, -5.384, -5.706], [0.009, -0.002, -5.726], [-3.81, -5.392, -5.719], [-7.634, 0.008, -5.705], [-3.81, -1.347, -3.81], [-7.62, -6.735, -3.81], [-7.62, 4.041, -3.81], [-3.81, -6.735, -3.81], [-7.62, -1.347, -3.81], [-5.715, -8.082, -3.81], [-5.715, -2.694, -3.81], [-9.525, -2.694, -3.81], [-1.905, -2.694, -3.81], [-5.715, 2.694, -3.81], [-5.715, -9.429, -1.905], [-5.715, -4.041, -1.905], [-9.525, -4.041, -1.905], [-1.905, -4.041, -1.905], [-5.715, 1.347, -1.905], [-3.81, -5.388, -1.905], [-3.81, 0.0, -1.905], [-7.62, 0.0, -1.905], [-3.81, -10.776, -1.905], [-7.62, -5.388, -1.905], [-3.81, -6.735, 0.0], [-3.81, -1.347, 0.0], [-7.62, -1.347, 0.0], [-7.62, 4.041, 0.0], [-7.62, -6.735, 0.0], [-1.905, -2.694, 0.0], [-5.715, -8.082, 0.0], [-5.715, 2.694, 0.0], [-9.525, -2.694, 0.0], [-5.715, -2.694, 0.0], [-1.905, -4.041, 1.905], [-5.715, -9.429, 1.905], [-5.715, 1.347, 1.905], [-9.525, -4.041, 1.905], [-5.715, -4.041, 1.905], [-3.81, -10.776, 1.905], [-3.81, -5.388, 1.905], [-7.62, -5.388, 1.905], [-7.62, 0.0, 1.905], [-3.81, 0.0, 1.905], [-7.62, 4.041, 3.81], [-3.81, -6.735, 3.81], [-7.62, -6.735, 3.81], [-7.62, -1.347, 3.81], [-3.81, -1.347, 3.81], [-9.525, -2.694, 3.81], [-1.905, -2.694, 3.81], [-5.715, -2.694, 3.81], [-5.715, 2.694, 3.81], [-5.715, -8.082, 3.81], [-9.532, -4.034, 5.715], [-1.899, -4.043, 5.73], [-5.705, -4.044, 5.72], [-5.713, 1.349, 5.722], [-5.721, -9.42, 5.724], [-7.611, -0.006, 5.72], [-0.009, 0.006, 5.705], [-3.809, -0.009, 5.724], [-7.623, -5.368, 5.697], [-3.803, -5.395, 5.733], [-7.643, -6.724, 7.585], [-7.656, 4.042, 7.611], [-7.57, -1.366, 7.608], [-3.809, -1.352, 7.635], [-3.786, -6.731, 7.648], [-5.72, -8.025, 7.602], [-9.497, -2.659, 7.612], [-5.735, 2.704, 7.621], [-5.681, -2.747, 7.673], [-1.922, -2.736, 7.671], [-0.079, 0.159, 9.371], [-7.618, -5.366, 9.463], [-3.825, 0.054, 9.5], [-9.534, -4.032, 9.486], [-7.558, -0.077, 9.554], [-1.989, 1.453, 9.538], [-5.624, -4.16, 9.542], [-1.85, -4.123, 9.579], [-5.742, 1.399, 9.568], [-3.732, -5.527, 9.683], [-5.901, 3.004, 11.224], [-3.7, -1.387, 11.313], [-7.412, -1.541, 11.326], [-7.717, 4.354, 11.388], [-1.782, -2.71, 11.408], [-5.453, -2.899, 11.494], [-7.767, -6.507, 11.462], [-5.905, -8.157, 11.577], [-3.847, -6.896, 11.579], [-9.078, -3.235, 11.618], [-8.299, -5.128, 13.422], [-7.902, 3.039, 13.489], [-10.092, -1.968, 13.591], [-11.111, -4.597, 13.574], [-9.211, 0.66, 13.59], [-5.42, -6.242, 13.76], [-7.175, -2.641, 13.791], [-5.209, 2.397, 13.784], [-3.498, -0.885, 13.828], [-4.55, -3.614, 13.879], [-2.452, 1.748, 13.936], [-6.266, 4.382, 15.478], [-2.369, -2.8, 15.468], [-8.227, -0.951, 15.6], [-9.161, -3.666, 15.585], [-1.367, -0.218, 15.488], [-3.387, -5.5, 15.572], [-7.344, -7.162, 15.611], [-5.437, -1.762, 15.691], [-7.206, 1.62, 15.641], [-6.409, -4.546, 15.71], [-4.313, -8.155, 15.627], [-4.453, 0.795, 15.771], [-7.272, -2.754, 17.605], [-5.331, -6.37, 17.522], [-11.051, -4.603, 17.498], [-5.345, 2.634, 17.588], [-3.344, -1.029, 17.507], [-9.196, 0.835, 17.531], [-6.348, -0.084, 17.633], [-4.336, -3.677, 17.484], [-10.13, -1.894, 17.557], [-8.237, -5.463, 17.559], [-2.432, 1.709, 17.507], [-8.183, 3.498, 17.508], [-8.282, -0.941, 19.458], [-6.254, -4.579, 19.464], [-4.384, -8.185, 19.454], [-6.319, 4.421, 19.455], [-4.335, 0.769, 19.45], [-2.461, -2.78, 19.474], [-5.264, -1.909, 19.459], [-3.466, -5.457, 19.467], [-9.177, -3.676, 19.459], [-7.215, -7.279, 19.455], [-1.508, -0.1, 19.457], [-7.285, 1.74, 19.463], [-7.269, -2.743, 21.295], [-5.3, -6.386, 21.386], [-11.069, -4.599, 21.405], [-5.353, 2.611, 21.316], [-3.35, -1.025, 21.431], [-9.183, 0.826, 21.41], [-6.331, -0.084, 21.298], [-4.322, -3.664, 21.448], [-10.125, -1.882, 21.374], [-8.241, -5.473, 21.324], [-2.434, 1.691, 21.394], [-8.184, 3.5, 21.422]]}}, {"contact_face": "(100)", "contact_strains_percent": [0.7, -5.1], "area_angstrom2": 61.6, "formula": "In16Pt38S39Zn39", "electron_barrier_eV": 1.67, "hole_barrier_eV": 1.69, "interface_energy_J_per_m2": 1.16, "rough_electron_barriers_at_the_semiconductors_upper_and_lower_faces_from_the_field_in_its_middle_eV": [1.8, 1.53], "k_mesh": [6, 2, 1], "largest_force_eV_per_angstrom": 0.056, "relaxation_settled": true, "thickest_mixed_layer_angstrom": 0.0, "contact_atoms": 54, "contact_atoms_over_3.6_angstrom_from_the_semiconductors": 40, "structure_from_the_learned_potential": {"lattice_angstrom": [[0.0, 5.388, 0.0], [-11.43, 0.0, 0.0], [-4.764, 0.521, 39.972]], "species": ["Pt", "Pt", "Pt", "Pt", "Pt", "Pt", "Pt", "Pt", "Pt", "In", "In", "In", "In", "Pt", "Pt", "Zn", "S", "S", "Zn", "Zn", "S", "S", "S", "S", "Zn", "Zn", "Zn", "Zn", "Zn", "Zn", "S", "S", "S", "S", "S", "S", "Zn", "Zn", "Zn", "S", "S", "S", "Zn", "Zn", "Zn", "S", "S", "S", "Zn", "Zn", "Zn", "S", "S", "S", "Zn", "Zn", "Zn", "S", "S", "S", "Zn", "Zn", "Zn", "S", "S", "S", "Zn", "Zn", "Zn", "S", "S", "S", "Zn", "Zn", "Zn", "S", "S", "S", "Zn", "Zn", "Zn", "Zn", "Zn", "S", "S", "S", "Zn", "S", "S", "Zn", "S", "Zn", "Zn", "In", "In", "In", "Pt", "In", "Pt", "Pt", "Pt", "Pt", "Pt", "Pt", "Pt", "Pt", "Pt", "Pt", "In", "In", "In", "In", "Pt", "Pt", "Pt", "Pt", "Pt", "Pt", "Pt", "Pt", "Pt", "Pt", "Pt", "Pt", "In", "In", "In", "In", "Pt", "Pt", "Pt", "Pt"], "cartesian_positions_angstrom": [[-3.364, 2.709, -15.923], [-0.45, 2.709, -15.924], [-3.343, 5.383, -15.887], [-0.471, 5.383, -15.89], [-9.057, 5.391, -15.772], [-6.176, 5.392, -15.768], [-6.203, 2.681, -15.753], [-9.028, 2.679, -15.758], [-1.904, 1.462, -13.936], [-7.616, 4.142, -13.857], [-4.66, 1.229, -13.796], [-1.904, 4.161, -13.836], [-10.577, 1.231, -13.805], [-10.339, 3.902, -13.664], [-4.888, 3.9, -13.66], [-1.902, 2.276, -11.591], [-0.1, 4.035, -11.448], [-3.706, 4.032, -11.44], [-9.568, 2.866, -11.326], [-5.665, 2.863, -11.32], [-7.616, 4.077, -11.257], [-5.688, 1.366, -9.564], [-9.546, 1.368, -9.568], [-1.901, 1.315, -9.498], [-11.426, 5.388, -9.555], [-3.805, 5.388, -9.551], [-7.617, 5.487, -9.422], [-5.703, 2.702, -7.623], [-9.534, 2.701, -7.625], [-1.902, 2.709, -7.623], [-11.426, 4.05, -7.643], [-3.81, 4.05, -7.641], [-7.618, 4.046, -7.606], [-1.904, 1.353, -5.724], [-9.525, 1.35, -5.726], [-5.713, 1.35, -5.726], [-11.431, -0.002, -5.716], [-7.619, 0.005, -5.696], [-3.806, -0.002, -5.715], [-11.43, 4.041, -3.81], [-7.62, 4.041, -3.81], [-3.81, 4.041, -3.81], [-9.525, 2.694, -3.81], [-5.715, 2.694, -3.81], [-1.905, 2.694, -3.81], [-9.525, 1.347, -1.905], [-5.715, 1.347, -1.905], [-1.905, 1.347, -1.905], [-7.62, 0.0, -1.905], [-3.81, 0.0, -1.905], [-11.43, 0.0, -1.905], [-7.62, 4.041, 0.0], [-3.81, 4.041, 0.0], [-11.43, 4.041, 0.0], [-5.715, 2.694, 0.0], [-1.905, 2.694, 0.0], [-9.525, 2.694, 0.0], [-5.715, 1.347, 1.905], [-1.905, 1.347, 1.905], [-9.525, 1.347, 1.905], [-3.81, 0.0, 1.905], [-11.43, 0.0, 1.905], [-7.62, 0.0, 1.905], [-3.81, 4.041, 3.81], [-11.43, 4.041, 3.81], [-7.62, 4.041, 3.81], [-1.905, 2.694, 3.81], [-9.525, 2.694, 3.81], [-5.715, 2.694, 3.81], [-1.915, 1.356, 5.725], [-9.526, 1.345, 5.702], [-5.708, 1.356, 5.726], [-11.441, 0.009, 5.707], [-7.61, 0.008, 5.709], [-3.811, -0.011, 5.742], [-0.014, 4.037, 7.594], [-7.611, 4.039, 7.597], [-3.813, 4.048, 7.673], [-9.527, 2.716, 7.59], [-1.924, 2.687, 7.652], [-5.702, 2.687, 7.654], [-0.01, 5.432, 9.458], [-7.615, 5.429, 9.465], [-9.527, 1.374, 9.495], [-5.694, 1.324, 9.558], [-1.933, 1.323, 9.555], [-3.814, 5.331, 9.646], [0.009, 4.103, 11.334], [-7.638, 4.096, 11.34], [-9.532, 2.786, 11.32], [-3.81, 3.923, 11.532], [-1.761, 2.551, 11.523], [-5.86, 2.548, 11.531], [-3.802, 1.882, 13.762], [-6.718, 4.631, 13.78], [-0.914, 4.636, 13.774], [-3.824, 4.622, 13.845], [-9.521, 1.815, 13.847], [-1.037, 1.906, 13.927], [-6.562, 1.901, 13.938], [-8.118, 3.242, 15.821], [-10.929, 3.245, 15.816], [-8.115, 0.52, 15.832], [-10.934, 0.521, 15.828], [-2.393, 3.241, 15.914], [-5.217, 3.239, 15.926], [-2.403, 0.529, 15.929], [-5.206, 0.526, 15.94], [-9.531, 1.873, 17.905], [-6.68, 4.563, 17.935], [-3.796, 1.878, 17.973], [-0.936, 4.566, 17.935], [-9.532, 4.563, 17.903], [-6.661, 1.868, 17.949], [-3.792, 4.564, 17.995], [-0.949, 1.871, 17.952], [-8.113, 3.215, 19.977], [-5.232, 0.524, 20.006], [-2.352, 3.218, 20.033], [-10.96, 0.526, 20.003], [-10.961, 3.216, 20.004], [-8.114, 0.524, 19.975], [-5.234, 3.216, 20.006], [-2.354, 0.526, 20.034], [-9.55, 1.879, 22.064], [-6.675, 4.563, 22.026], [-3.782, 1.878, 22.074], [-0.942, 4.569, 22.115], [-9.54, 4.577, 22.032], [-6.675, 1.866, 22.022], [-3.789, 4.575, 22.044], [-0.941, 1.878, 22.154]]}, "structure_relaxed_in_r2scan": {"lattice_angstrom": [[0.0, 5.388, 0.0], [-11.43, 0.0, 0.0], [-4.762, 0.522, 40.012]], "species": ["Pt", "Pt", "Pt", "Pt", "Pt", "Pt", "Pt", "Pt", "Pt", "In", "In", "In", "In", "Pt", "Pt", "Zn", "S", "S", "Zn", "Zn", "S", "S", "S", "S", "Zn", "Zn", "Zn", "Zn", "Zn", "Zn", "S", "S", "S", "S", "S", "S", "Zn", "Zn", "Zn", "S", "S", "S", "Zn", "Zn", "Zn", "S", "S", "S", "Zn", "Zn", "Zn", "S", "S", "S", "Zn", "Zn", "Zn", "S", "S", "S", "Zn", "Zn", "Zn", "S", "S", "S", "Zn", "Zn", "Zn", "S", "S", "S", "Zn", "Zn", "Zn", "S", "S", "S", "Zn", "Zn", "Zn", "Zn", "Zn", "S", "S", "S", "Zn", "S", "S", "Zn", "S", "Zn", "Zn", "In", "In", "In", "Pt", "In", "Pt", "Pt", "Pt", "Pt", "Pt", "Pt", "Pt", "Pt", "Pt", "Pt", "In", "In", "In", "In", "Pt", "Pt", "Pt", "Pt", "Pt", "Pt", "Pt", "Pt", "Pt", "Pt", "Pt", "Pt", "In", "In", "In", "In", "Pt", "Pt", "Pt", "Pt"], "cartesian_positions_angstrom": [[-3.397, 2.71, -15.951], [-0.421, 2.711, -15.948], [-3.358, 5.379, -15.905], [-0.46, 5.378, -15.904], [-9.051, 5.408, -15.793], [-6.184, 5.408, -15.8], [-6.232, 2.696, -15.765], [-9.001, 2.695, -15.766], [-1.906, 1.48, -13.955], [-7.616, 4.213, -13.815], [-4.667, 1.208, -13.749], [-1.905, 4.17, -13.836], [-10.575, 1.206, -13.753], [-10.335, 3.876, -13.685], [-4.894, 3.88, -13.685], [-1.903, 2.326, -11.589], [-0.093, 4.038, -11.431], [-3.714, 4.037, -11.427], [-9.592, 2.824, -11.346], [-5.642, 2.822, -11.343], [-7.617, 4.007, -11.221], [-5.693, 1.354, -9.55], [-9.542, 1.355, -9.553], [-1.903, 1.319, -9.504], [-11.428, 5.385, -9.55], [-3.807, 5.386, -9.548], [-7.618, 5.468, -9.432], [-5.703, 2.707, -7.628], [-9.534, 2.706, -7.629], [-1.903, 2.706, -7.634], [-11.428, 4.05, -7.63], [-3.809, 4.05, -7.629], [-7.619, 4.046, -7.592], [-1.904, 1.355, -5.723], [-9.526, 1.352, -5.726], [-5.713, 1.352, -5.725], [-11.432, 0.002, -5.717], [-7.619, 0.009, -5.696], [-3.806, 0.002, -5.716], [-11.43, 4.041, -3.81], [-7.62, 4.041, -3.81], [-3.81, 4.041, -3.81], [-9.525, 2.694, -3.81], [-5.715, 2.694, -3.81], [-1.905, 2.694, -3.81], [-9.525, 1.347, -1.905], [-5.715, 1.347, -1.905], [-1.905, 1.347, -1.905], [-7.62, 0.0, -1.905], [-3.81, 0.0, -1.905], [-11.43, 0.0, -1.905], [-7.62, 4.041, 0.0], [-3.81, 4.041, 0.0], [-11.43, 4.041, 0.0], [-5.715, 2.694, 0.0], [-1.905, 2.694, 0.0], [-9.525, 2.694, 0.0], [-5.715, 1.347, 1.905], [-1.905, 1.347, 1.905], [-9.525, 1.347, 1.905], [-3.81, 0.0, 1.905], [-11.43, 0.0, 1.905], [-7.62, 0.0, 1.905], [-3.81, 4.041, 3.81], [-11.43, 4.041, 3.81], [-7.62, 4.041, 3.81], [-1.905, 2.694, 3.81], [-9.525, 2.694, 3.81], [-5.715, 2.694, 3.81], [-1.915, 1.352, 5.724], [-9.526, 1.34, 5.701], [-5.708, 1.352, 5.725], [-11.442, 0.009, 5.703], [-7.61, 0.008, 5.704], [-3.812, -0.01, 5.735], [-0.013, 4.033, 7.584], [-7.612, 4.034, 7.585], [-3.813, 4.044, 7.656], [-9.527, 2.714, 7.587], [-1.923, 2.689, 7.65], [-5.704, 2.688, 7.652], [-0.019, 5.422, 9.449], [-7.61, 5.42, 9.454], [-9.529, 1.354, 9.478], [-5.697, 1.323, 9.553], [-1.931, 1.324, 9.551], [-3.814, 5.336, 9.617], [0.003, 4.082, 11.312], [-7.635, 4.077, 11.312], [-9.532, 2.778, 11.294], [-3.814, 3.932, 11.487], [-1.794, 2.564, 11.521], [-5.833, 2.561, 11.526], [-3.801, 1.908, 13.765], [-6.724, 4.608, 13.756], [-0.92, 4.618, 13.753], [-3.841, 4.653, 13.816], [-9.52, 1.803, 13.845], [-1.049, 1.894, 13.934], [-6.554, 1.882, 13.938], [-8.121, 3.246, 15.822], [-10.924, 3.253, 15.82], [-8.116, 0.509, 15.842], [-10.933, 0.512, 15.838], [-2.399, 3.258, 15.928], [-5.214, 3.248, 15.938], [-2.405, 0.529, 15.955], [-5.21, 0.522, 15.963], [-9.53, 1.877, 17.908], [-6.683, 4.566, 17.95], [-3.798, 1.881, 17.987], [-0.933, 4.572, 17.953], [-9.529, 4.565, 17.919], [-6.663, 1.875, 17.965], [-3.796, 4.567, 18.011], [-0.954, 1.881, 17.962], [-8.118, 3.219, 19.991], [-5.233, 0.529, 20.021], [-2.354, 3.228, 20.053], [-10.958, 0.537, 20.009], [-10.957, 3.227, 20.017], [-8.114, 0.53, 19.984], [-5.233, 3.222, 20.024], [-2.354, 0.535, 20.047], [-9.563, 1.892, 22.077], [-6.676, 4.56, 22.053], [-3.772, 1.893, 22.092], [-0.939, 4.574, 22.131], [-9.532, 4.593, 22.044], [-6.671, 1.864, 22.049], [-3.795, 4.594, 22.064], [-0.949, 1.883, 22.15]]}}, {"contact_face": "(110)", "contact_strains_percent": [-5.1, -5.1], "area_angstrom2": 41.1, "formula": "In10Pt26S28Zn24", "electron_barrier_eV": 2.06, "hole_barrier_eV": 1.29, "interface_energy_J_per_m2": 0.81, "k_mesh": [4, 4, 1], "largest_force_eV_per_angstrom": 0.095, "relaxation_settled": true, "thickest_mixed_layer_angstrom": 0.0, "contact_atoms": 36, "contact_atoms_over_3.6_angstrom_from_the_semiconductors": 20, "structure_from_the_learned_potential": {"lattice_angstrom": [[3.81, 5.388, 0.0], [-3.81, 5.388, 0.0], [-1.91, 2.696, 39.222]], "species": ["In", "In", "Pt", "Pt", "Pt", "Pt", "Pt", "Pt", "Pt", "Pt", "In", "In", "S", "S", "S", "S", "Zn", "Zn", "Zn", "Zn", "S", "S", "Zn", "Zn", "S", "S", "S", "S", "Zn", "Zn", "S", "S", "Zn", "Zn", "S", "S", "Zn", "Zn", "S", "S", "Zn", "Zn", "S", "S", "Zn", "Zn", "S", "S", "Zn", "Zn", "S", "S", "Zn", "Zn", "S", "S", "Zn", "Zn", "Zn", "Zn", "S", "S", "S", "S", "In", "In", "Pt", "Pt", "Pt", "Pt", "Pt", "Pt", "Pt", "Pt", "In", "In", "Pt", "Pt", "Pt", "Pt", "Pt", "Pt", "In", "In", "Pt", "Pt", "Pt", "Pt"], "cartesian_positions_angstrom": [[0.003, 6.976, -17.492], [0.003, 1.588, -17.492], [0.004, 9.642, -17.448], [0.004, 4.254, -17.448], [-1.902, 5.647, -15.999], [1.908, 5.647, -15.999], [-1.904, 2.972, -15.852], [1.906, 2.972, -15.852], [0.001, 1.551, -14.428], [0.001, 6.939, -14.428], [0.001, 4.256, -14.261], [0.001, 9.644, -14.26], [1.907, 6.598, -13.046], [-1.903, 6.598, -13.046], [0.003, 9.422, -11.527], [0.003, 4.034, -11.527], [-1.902, 8.124, -11.302], [1.908, 8.124, -11.302], [0.0, 10.776, -9.601], [0.0, 5.388, -9.601], [-1.904, 6.719, -9.464], [1.906, 6.719, -9.464], [-1.904, 8.089, -7.589], [1.906, 8.089, -7.589], [0.001, 4.048, -7.651], [0.001, 9.436, -7.652], [-1.905, 6.729, -5.699], [1.905, 6.729, -5.699], [-3.81, 5.38, -5.73], [0.0, 5.38, -5.73], [0.0, 9.429, -3.81], [0.0, 4.041, -3.81], [1.905, 2.694, -3.81], [1.905, 8.082, -3.81], [-1.905, 6.735, -1.905], [1.905, 6.735, -1.905], [0.0, 0.0, -1.905], [0.0, 5.388, -1.905], [0.0, 9.429, 0.0], [0.0, 4.041, 0.0], [-1.905, 8.082, 0.0], [-1.905, 2.694, 0.0], [-1.905, 6.735, 1.905], [1.905, 6.735, 1.905], [-3.81, 5.388, 1.905], [0.0, 5.388, 1.905], [0.0, 9.429, 3.81], [0.0, 4.041, 3.81], [1.905, 2.694, 3.81], [-1.905, 2.694, 3.81], [-1.905, 6.753, 5.746], [1.905, 6.753, 5.746], [-3.809, 5.404, 5.697], [0.001, 5.404, 5.697], [-0.0, 4.035, 7.57], [-0.0, 9.422, 7.57], [-1.906, 8.092, 7.698], [1.904, 8.092, 7.697], [0.001, 10.831, 9.405], [0.001, 5.443, 9.405], [-1.904, 6.742, 9.626], [1.905, 6.742, 9.626], [-0.002, 9.298, 11.146], [-0.002, 3.91, 11.146], [-1.91, 6.955, 12.364], [1.9, 6.955, 12.364], [-1.908, 4.25, 12.528], [1.902, 4.25, 12.528], [-0.004, 5.669, 13.954], [-0.004, 0.281, 13.954], [-0.001, 2.954, 14.097], [-0.001, 8.342, 14.097], [1.903, 6.952, 15.549], [-1.907, 6.952, 15.549], [-1.907, 4.285, 15.592], [1.902, 4.285, 15.592], [-0.002, 8.302, 17.124], [-0.002, 2.914, 17.124], [-0.003, 0.226, 17.124], [-0.003, 5.614, 17.124], [1.903, 4.27, 18.66], [-1.907, 4.27, 18.66], [-1.907, 6.964, 18.661], [1.903, 6.964, 18.661], [-0.002, 5.613, 20.198], [-0.002, 0.225, 20.198], [-0.002, 8.301, 20.198], [-0.002, 2.913, 20.198]]}, "structure_relaxed_in_r2scan": {"lattice_angstrom": [[3.81, 5.388, 0.0], [-3.81, 5.388, 0.0], [-1.911, 2.696, 39.274]], "species": ["In", "In", "Pt", "Pt", "Pt", "Pt", "Pt", "Pt", "Pt", "Pt", "In", "In", "S", "S", "S", "S", "Zn", "Zn", "Zn", "Zn", "S", "S", "Zn", "Zn", "S", "S", "S", "S", "Zn", "Zn", "S", "S", "Zn", "Zn", "S", "S", "Zn", "Zn", "S", "S", "Zn", "Zn", "S", "S", "Zn", "Zn", "S", "S", "Zn", "Zn", "S", "S", "Zn", "Zn", "S", "S", "Zn", "Zn", "Zn", "Zn", "S", "S", "S", "S", "In", "In", "Pt", "Pt", "Pt", "Pt", "Pt", "Pt", "Pt", "Pt", "In", "In", "Pt", "Pt", "Pt", "Pt", "Pt", "Pt", "In", "In", "Pt", "Pt", "Pt", "Pt"], "cartesian_positions_angstrom": [[0.002, 6.963, -17.486], [0.002, 1.575, -17.486], [0.003, 9.648, -17.482], [0.003, 4.26, -17.483], [-1.903, 5.595, -15.997], [1.907, 5.595, -15.997], [-1.903, 2.959, -15.914], [1.907, 2.959, -15.914], [0.002, 1.545, -14.458], [0.002, 6.933, -14.458], [0.002, 4.242, -14.215], [0.002, 9.63, -14.215], [1.908, 6.634, -13.071], [-1.902, 6.634, -13.071], [0.002, 9.434, -11.492], [0.002, 4.046, -11.492], [-1.903, 8.134, -11.298], [1.907, 8.134, -11.298], [0.001, 10.784, -9.573], [0.001, 5.396, -9.573], [-1.904, 6.724, -9.472], [1.906, 6.724, -9.472], [-1.904, 8.089, -7.587], [1.906, 8.089, -7.587], [0.001, 4.048, -7.644], [0.001, 9.436, -7.644], [-1.905, 6.732, -5.704], [1.905, 6.732, -5.704], [-3.81, 5.381, -5.724], [0.0, 5.381, -5.724], [0.0, 9.429, -3.81], [0.0, 4.041, -3.81], [1.905, 2.694, -3.81], [1.905, 8.082, -3.81], [-1.905, 6.735, -1.905], [1.905, 6.735, -1.905], [0.0, 0.0, -1.905], [0.0, 5.388, -1.905], [0.0, 9.429, 0.0], [0.0, 4.041, 0.0], [-1.905, 8.082, 0.0], [-1.905, 2.694, 0.0], [-1.905, 6.735, 1.905], [1.905, 6.735, 1.905], [-3.81, 5.388, 1.905], [0.0, 5.388, 1.905], [0.0, 9.429, 3.81], [0.0, 4.041, 3.81], [1.905, 2.694, 3.81], [-1.905, 2.694, 3.81], [-1.905, 6.751, 5.738], [1.905, 6.751, 5.738], [-3.81, 5.405, 5.689], [-0.0, 5.405, 5.689], [-0.001, 4.039, 7.571], [-0.001, 9.427, 7.571], [-1.906, 8.099, 7.666], [1.904, 8.099, 7.666], [-0.001, 10.837, 9.396], [-0.001, 5.449, 9.396], [-1.906, 6.75, 9.587], [1.904, 6.75, 9.587], [-0.003, 9.333, 11.165], [-0.003, 3.945, 11.165], [-1.908, 6.941, 12.306], [1.902, 6.941, 12.306], [-1.908, 4.244, 12.551], [1.901, 4.244, 12.551], [-0.003, 5.655, 14.007], [-0.003, 0.267, 14.007], [-0.004, 2.903, 14.086], [-0.004, 8.291, 14.086], [1.901, 6.958, 15.572], [-1.908, 6.958, 15.572], [-1.908, 4.272, 15.575], [1.902, 4.272, 15.575], [-0.004, 8.304, 17.153], [-0.004, 2.916, 17.153], [-0.003, 0.222, 17.124], [-0.003, 5.61, 17.124], [1.902, 4.282, 18.68], [-1.908, 4.282, 18.68], [-1.908, 6.964, 18.68], [1.901, 6.964, 18.68], [-0.003, 5.61, 20.236], [-0.003, 0.222, 20.236], [-0.004, 8.303, 20.207], [-0.004, 2.915, 20.207]]}}, {"contact_face": "(110)", "contact_strains_percent": [-5.1, -5.1], "area_angstrom2": 61.6, "formula": "In15Pt37S39Zn39", "electron_barrier_eV": 1.92, "hole_barrier_eV": 1.44, "interface_energy_J_per_m2": 0.91, "k_mesh": [4, 4, 1], "largest_force_eV_per_angstrom": 0.048, "relaxation_settled": true, "thickest_mixed_layer_angstrom": 0.0, "contact_atoms": 52, "contact_atoms_over_3.6_angstrom_from_the_semiconductors": 32, "structure_from_the_learned_potential": {"lattice_angstrom": [[3.81, 5.388, 0.0], [-7.62, 5.388, 0.0], [-1.271, 3.575, 39.143]], "species": ["Pt", "Pt", "In", "In", "Pt", "In", "Pt", "Pt", "Pt", "Pt", "Pt", "Pt", "In", "In", "In", "Pt", "Pt", "Zn", "S", "Zn", "S", "S", "Zn", "S", "S", "S", "Zn", "Zn", "Zn", "Zn", "Zn", "Zn", "S", "S", "S", "S", "S", "S", "Zn", "Zn", "Zn", "S", "S", "S", "Zn", "Zn", "Zn", "S", "S", "S", "Zn", "Zn", "Zn", "S", "S", "S", "Zn", "Zn", "Zn", "S", "S", "S", "Zn", "Zn", "Zn", "S", "S", "S", "Zn", "Zn", "Zn", "S", "S", "S", "Zn", "Zn", "Zn", "S", "S", "S", "Zn", "Zn", "Zn", "Zn", "Zn", "Zn", "S", "S", "S", "Zn", "S", "S", "Zn", "S", "Zn", "Pt", "Pt", "In", "In", "In", "Pt", "Pt", "Pt", "Pt", "Pt", "Pt", "In", "Pt", "In", "In", "Pt", "Pt", "Pt", "Pt", "Pt", "Pt", "Pt", "Pt", "Pt", "Pt", "Pt", "In", "In", "In", "Pt", "Pt", "Pt", "Pt", "Pt", "Pt"], "cartesian_positions_angstrom": [[-2.469, 7.067, -16.547], [-3.79, 10.681, -16.46], [-5.03, 6.201, -16.499], [0.114, 7.907, -16.481], [-1.128, 3.413, -16.428], [1.343, 4.361, -16.41], [-3.078, 4.788, -15.053], [-1.85, 9.333, -15.044], [-4.4, 8.418, -14.91], [-0.53, 5.711, -14.895], [0.747, 2.111, -14.745], [2.021, 6.55, -14.693], [-2.47, 7.036, -13.578], [-1.232, 3.482, -13.432], [-3.69, 10.585, -13.403], [-4.949, 6.147, -13.366], [-0.03, 8.092, -13.281], [0.773, 5.829, -12.611], [-4.063, 4.58, -11.785], [-5.663, 7.875, -11.686], [0.159, 4.032, -11.368], [-3.843, 9.367, -11.204], [-1.753, 8.327, -11.166], [1.885, 6.818, -9.671], [-5.744, 6.755, -9.54], [-1.845, 6.741, -9.514], [-3.819, 5.483, -9.528], [3.726, 5.489, -9.414], [0.106, 5.418, -9.402], [-1.911, 2.645, -7.722], [-5.711, 8.084, -7.626], [-1.903, 8.113, -7.6], [-3.796, 4.059, -7.684], [-3.814, 9.436, -7.58], [-0.009, 4.016, -7.583], [-1.902, 6.739, -5.717], [-5.709, 6.733, -5.715], [-1.913, 1.367, -5.735], [-3.807, 5.38, -5.736], [-7.63, 5.405, -5.696], [0.009, 5.39, -5.708], [-3.81, 4.041, -3.81], [-3.81, 9.429, -3.81], [0.0, 4.041, -3.81], [-1.905, 8.082, -3.81], [-5.715, 8.082, -3.81], [-1.905, 2.694, -3.81], [-1.905, 6.735, -1.905], [-5.715, 6.735, -1.905], [-1.905, 1.347, -1.905], [-3.81, 5.388, -1.905], [-3.81, 10.776, -1.905], [0.0, 5.388, -1.905], [-3.81, 4.041, 0.0], [-3.81, 9.429, 0.0], [0.0, 4.041, 0.0], [-1.905, 8.082, 0.0], [-5.715, 8.082, 0.0], [-1.905, 2.694, 0.0], [-1.905, 6.735, 1.905], [-5.715, 6.735, 1.905], [-1.905, 1.347, 1.905], [-3.81, 5.388, 1.905], [-7.62, 5.388, 1.905], [0.0, 5.388, 1.905], [-3.81, 4.041, 3.81], [-3.81, 9.429, 3.81], [0.0, 4.041, 3.81], [-1.905, 8.082, 3.81], [-5.715, 8.082, 3.81], [-1.905, 2.694, 3.81], [-1.9, 6.736, 5.714], [-5.707, 6.731, 5.713], [-1.912, 1.364, 5.733], [-3.806, 5.378, 5.739], [-7.628, 5.404, 5.698], [0.01, 5.387, 5.711], [-0.007, 4.01, 7.583], [-3.811, 9.432, 7.578], [-3.793, 4.054, 7.683], [-1.9, 8.108, 7.599], [-5.708, 8.081, 7.626], [-1.909, 2.638, 7.721], [0.11, 5.409, 9.404], [3.729, 5.482, 9.415], [-3.814, 5.478, 9.527], [-1.841, 6.733, 9.511], [-5.741, 6.748, 9.538], [1.889, 6.81, 9.669], [-1.745, 8.323, 11.157], [-3.838, 9.356, 11.201], [0.169, 4.023, 11.366], [-5.656, 7.862, 11.685], [-4.057, 4.571, 11.782], [0.782, 5.82, 12.613], [-0.028, 8.084, 13.276], [-4.946, 6.134, 13.364], [-3.69, 10.574, 13.401], [-1.228, 3.47, 13.428], [-2.467, 7.03, 13.572], [2.026, 6.54, 14.695], [0.75, 2.098, 14.744], [-0.525, 5.702, 14.886], [-4.395, 8.405, 14.911], [-1.848, 9.326, 15.048], [-3.073, 4.78, 15.045], [1.351, 4.345, 16.41], [-1.123, 3.406, 16.417], [0.114, 7.9, 16.466], [-5.032, 6.189, 16.504], [-3.786, 10.665, 16.465], [-2.471, 7.053, 16.54], [-0.544, 5.678, 18.013], [-1.836, 9.304, 18.028], [0.706, 2.115, 18.046], [1.982, 6.601, 18.013], [-3.092, 4.774, 18.013], [-4.383, 8.416, 18.068], [0.068, 7.938, 19.554], [-5.004, 6.144, 19.576], [1.348, 4.367, 19.579], [-2.465, 7.03, 19.562], [-3.733, 10.647, 19.584], [-1.196, 3.458, 19.561], [-3.098, 4.789, 21.109], [-4.359, 8.367, 21.123], [1.96, 6.627, 21.094], [-0.566, 5.699, 21.105], [-1.818, 9.264, 21.105], [0.703, 2.128, 21.12]]}, "structure_relaxed_in_r2scan": {"lattice_angstrom": [[3.81, 5.388, 0.0], [-7.62, 5.388, 0.0], [-1.265, 3.568, 39.158]], "species": ["Pt", "Pt", "In", "In", "Pt", "In", "Pt", "Pt", "Pt", "Pt", "Pt", "Pt", "In", "In", "In", "Pt", "Pt", "Zn", "S", "Zn", "S", "S", "Zn", "S", "S", "S", "Zn", "Zn", "Zn", "Zn", "Zn", "Zn", "S", "S", "S", "S", "S", "S", "Zn", "Zn", "Zn", "S", "S", "S", "Zn", "Zn", "Zn", "S", "S", "S", "Zn", "Zn", "Zn", "S", "S", "S", "Zn", "Zn", "Zn", "S", "S", "S", "Zn", "Zn", "Zn", "S", "S", "S", "Zn", "Zn", "Zn", "S", "S", "S", "Zn", "Zn", "Zn", "S", "S", "S", "Zn", "Zn", "Zn", "Zn", "Zn", "Zn", "S", "S", "S", "Zn", "S", "S", "Zn", "S", "Zn", "Pt", "Pt", "In", "In", "In", "Pt", "Pt", "Pt", "Pt", "Pt", "Pt", "In", "Pt", "In", "In", "Pt", "Pt", "Pt", "Pt", "Pt", "Pt", "Pt", "Pt", "Pt", "Pt", "Pt", "In", "In", "In", "Pt", "Pt", "Pt", "Pt", "Pt", "Pt"], "cartesian_positions_angstrom": [[-2.468, 7.075, -16.567], [-3.794, 10.684, -16.473], [-5.036, 6.205, -16.504], [0.112, 7.904, -16.458], [-1.152, 3.427, -16.459], [1.327, 4.368, -16.376], [-3.083, 4.808, -15.07], [-1.86, 9.326, -15.054], [-4.391, 8.415, -14.935], [-0.552, 5.703, -14.901], [0.741, 2.109, -14.784], [2.021, 6.553, -14.708], [-2.483, 7.033, -13.514], [-1.23, 3.475, -13.427], [-3.694, 10.578, -13.389], [-4.968, 6.143, -13.373], [-0.027, 8.09, -13.266], [0.791, 5.792, -12.656], [-4.047, 4.583, -11.791], [-5.645, 7.875, -11.65], [0.174, 4.038, -11.363], [-3.827, 9.35, -11.193], [-1.729, 8.316, -11.168], [1.888, 6.816, -9.67], [-5.749, 6.752, -9.531], [-1.851, 6.744, -9.502], [-3.822, 5.483, -9.517], [3.721, 5.485, -9.407], [0.098, 5.428, -9.393], [-1.911, 2.647, -7.72], [-5.715, 8.086, -7.622], [-1.904, 8.113, -7.592], [-3.797, 4.059, -7.68], [-3.816, 9.435, -7.575], [-0.012, 4.018, -7.583], [-1.902, 6.737, -5.715], [-5.711, 6.732, -5.715], [-1.914, 1.369, -5.737], [-3.808, 5.381, -5.731], [-7.633, 5.408, -5.692], [0.008, 5.392, -5.704], [-3.81, 4.041, -3.81], [-3.81, 9.429, -3.81], [0.0, 4.041, -3.81], [-1.905, 8.082, -3.81], [-5.715, 8.082, -3.81], [-1.905, 2.694, -3.81], [-1.905, 6.735, -1.905], [-5.715, 6.735, -1.905], [-1.905, 1.347, -1.905], [-3.81, 5.388, -1.905], [-3.81, 10.776, -1.905], [0.0, 5.388, -1.905], [-3.81, 4.041, 0.0], [-3.81, 9.429, 0.0], [0.0, 4.041, 0.0], [-1.905, 8.082, 0.0], [-5.715, 8.082, 0.0], [-1.905, 2.694, 0.0], [-1.905, 6.735, 1.905], [-5.715, 6.735, 1.905], [-1.905, 1.347, 1.905], [-3.81, 5.388, 1.905], [-7.62, 5.388, 1.905], [0.0, 5.388, 1.905], [-3.81, 4.041, 3.81], [-3.81, 9.429, 3.81], [0.0, 4.041, 3.81], [-1.905, 8.082, 3.81], [-5.715, 8.082, 3.81], [-1.905, 2.694, 3.81], [-1.9, 6.734, 5.712], [-5.709, 6.729, 5.713], [-1.912, 1.366, 5.735], [-3.806, 5.379, 5.731], [-7.631, 5.407, 5.692], [0.011, 5.39, 5.704], [-0.008, 4.013, 7.58], [-3.812, 9.43, 7.572], [-3.793, 4.054, 7.676], [-1.9, 8.11, 7.588], [-5.711, 8.082, 7.621], [-1.907, 2.643, 7.719], [0.103, 5.422, 9.39], [3.726, 5.478, 9.404], [-3.816, 5.479, 9.511], [-1.844, 6.736, 9.496], [-5.745, 6.746, 9.528], [1.893, 6.81, 9.668], [-1.724, 8.309, 11.16], [-3.824, 9.336, 11.182], [0.182, 4.033, 11.358], [-5.643, 7.863, 11.652], [-4.036, 4.571, 11.777], [0.806, 5.791, 12.642], [-0.022, 8.084, 13.258], [-4.962, 6.121, 13.364], [-3.686, 10.555, 13.382], [-1.222, 3.455, 13.417], [-2.481, 7.03, 13.503], [2.033, 6.53, 14.704], [0.752, 2.09, 14.772], [-0.543, 5.695, 14.88], [-4.384, 8.405, 14.94], [-1.852, 9.312, 15.062], [-3.073, 4.8, 15.046], [1.341, 4.351, 16.371], [-1.139, 3.414, 16.428], [0.118, 7.894, 16.432], [-5.033, 6.191, 16.507], [-3.781, 10.671, 16.485], [-2.471, 7.052, 16.559], [-0.548, 5.687, 18.013], [-1.825, 9.294, 18.024], [0.702, 2.139, 18.042], [1.982, 6.599, 18.008], [-3.088, 4.777, 18.002], [-4.38, 8.433, 18.075], [0.075, 7.941, 19.563], [-4.999, 6.147, 19.575], [1.337, 4.378, 19.588], [-2.467, 7.026, 19.572], [-3.729, 10.656, 19.583], [-1.196, 3.465, 19.566], [-3.099, 4.775, 21.132], [-4.361, 8.372, 21.132], [1.968, 6.639, 21.102], [-0.569, 5.715, 21.121], [-1.825, 9.272, 21.103], [0.711, 2.117, 21.137]]}}], "notes_on_the_results": {"notes": ["in cell 3 the two interfaces together are rich in the semiconductor's anions, as the search could choose among a face's endings and add atoms; a real contact with fewer to draw on could have another barrier", "the search could add or remove atoms at the chemical potentials given, as if from a reservoir, and the interface energy includes what that gained; had the two crystals been their only source, with pure elements left over, the same cells would give 1.52 J/m², or less if those elements reacted in turn", "the calculated gap is 0.2 to 0.4 eV narrower than the measured one"]}, "run_times": ["structure search with the learned potential PET-MAD, 4 runs (88 to 212 atoms): 595 to 947 s each on 16 vCPUs (AMD EPYC).", "r²SCAN relaxation in our DFT code (212 atoms): 374 s on 60 vCPUs (AMD EPYC).", "r²SCAN single point in our DFT code (212 atoms): 587 s on 60 vCPUs (AMD EPYC).", "r²SCAN relaxation in our DFT code, 3 runs (88 to 132 atoms): 134 to 239 s each on 16 vCPUs (AMD EPYC, Intel Xeon).", "r²SCAN single point in our DFT code, 3 runs (88 to 132 atoms): 119 to 140 s each on 16 vCPUs (AMD EPYC)."]}